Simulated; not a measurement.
{"formula": "Zn2IBr3", "space_group": "Pmm2", "property": "effective masses", "method": {"name": "r²SCAN+rVV10 without spin–orbit coupling or phonons, as the bare bands' conductivity masses, averaged over each edge's carriers at 300 K", "program": "The DFT code and BoltzTraP2 26.3.1", "known_error": "In our tests against HSE06 with spin–orbit coupling, r²SCAN's mean masses were 8% off for the electrons of 12 semiconductors and 13% off for the holes of nine, which were mostly too light."}, "notes": ["The layers lie in the ab plane.", "A carrier's mass is the harmonic mean over directions.", "The distance to the next band is the least at one k-point, among the states within 0.1 eV of the edge.", "Spin–orbit coupling on its heavy atoms can change the masses markedly.", "Values are capped at 50 mₑ. A heavier mass is only rough, and the interpolation's noise can make it far too light.", "Coordinates of k are in the reciprocal axes of the conventional cell.", "The remaining notes are on the crystal's structure and ground state.", "The gap of a halide in r²SCAN+rVV10 is typically 25 to 35% too narrow, by our tests."], "values": {"electron_mass_mₑ": 0.3, "electron_masses_by_direction_mₑ": {"along b": 0.28, "along a": 0.3, "along c": 0.33}, "electron_mass_within_layers_mₑ": 0.29, "electron_density_of_states_mass_mₑ": 0.29, "effective_density_of_conduction_states_at_300_K_per_cm3": 4e+18, "conduction_bottom_at": "Γ", "distance_to_the_next_conduction_band_eV": 1.2, "hole_mass_mₑ": 0.9, "hole_masses_by_direction_mₑ": {"along a": 0.33, "along b": 3.5, "along c": "over 50"}, "hole_mass_within_layers_mₑ": 0.6, "hole_density_of_states_mass_mₑ": 2.4, "effective_density_of_valence_states_at_300_K_per_cm3": 9.5e+19, "valence_top_at": "zone-boundary point k = (0, 0.5, 0)", "distance_to_the_next_valence_band_eV": 1.25}, "structure": {"cell": {"a": 3.902, "b": 3.973, "c": 11.589}, "sites": [["Zn", "1a", 0, 0, 0], ["Zn", "1d", 0.5, 0.5, 0.4813], ["I", "1b", 0, 0.5, 0.8568], ["Br", "1b", 0, 0.5, 0.3574], ["Br", "1c", 0.5, 0, 0.1256], ["Br", "1c", 0.5, 0, 0.6033]], "relaxed_in": "r²SCAN+rVV10", "starting_structure": "a calculated one from the Open Quantum Materials Database"}, "ground_state": {"method": "r²SCAN+rVV10", "program": "dft", "energy_above_hull_meV_per_atom": 12, "magnetic_order": "none"}, "notes_on_the_results": {"notes": ["Holes, whose edge lies at the zone-boundary point k = (0, 0.5, 0): 0.33 mₑ along a, 3.45 along b and 53000 along c, with a harmonic mean of 0.90. Within the layers the mass runs from 0.33 mₑ along a to 3.45 along b, with a harmonic mean of 0.60. Their density-of-states mass, with all bands and valleys, is 2.44 mₑ. At the edge's own wavevector, the next band lies 1.41 eV lower. Among the states within 0.1 eV of the edge, that vertical distance falls to about 1.25 eV."]}, "run_times": {"this_property": ["r²SCAN+rVV10 single point with band energies, 2 runs (6 atoms, 50 k-points): 10 s (bands at 1 k-point) and 21 s (bands at 70 k-points) on 4 vCPUs (Intel Xeon).", "r²SCAN+rVV10 single point with band energies, 5 runs (6 atoms, 50 k-points): from 12 s (bands at 160 k-points) to 27 s (bands at 320 k-points) on 16 vCPUs (Intel Xeon), summing to 76 s.", "BoltzTraP2, band interpolation and Boltzmann transport (6 atoms, 2 bands, 686 irreducible k-points): 18 s on 4 vCPUs (AMD EPYC).", "Together these used 24 vCPU-minutes."]}}